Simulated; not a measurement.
{"step": "SiFCH3* → SiCH3* + F*", "face": "Ir(111)", "about": "Part of a network of reactions for the thermal atomic layer deposition of Ir on itself. The slab was cut from the crystal at rev-vdW-DF2's lattice (a = 3.859 Å), and is 11.1 Å thick, with its lowest 67% of atoms held. In rev-vdW-DF2's tests of this slab with Cl, CO and an adatom, a finer k-mesh than the energies' moved an energy of adsorption by up to 0.02 eV (1.0%), a wider cell (where the site was the same) by 0.05 eV (2.3%), and more held layers by 0.06 eV (2.9%), where the percentages are of those energies' mean size.", "method": "Plane-wave PAW DFT in our DFT code. rev-vdW-DF2 made the structures and vibrations, from starts that learned potentials proposed, and r²SCAN+rVV10, optB88-vdW and RPBE are single points on those structures. optB88-vdW is close kin to rev-vdW-DF2, so their agreement shows little, and RPBE has no dispersion, so it binds large fragments too weakly. A star marks what is adsorbed. Each fragment is alone in its cell on a clean face, where a film that grows is crowded and rough. Energies are electronic, with no zero-point energy unless they say so. The slab is Ir96, with its lowest 64 atoms held, in a cell of 1.03 nm² by 27.5 Å, with a dipole correction. Its k-mesh is 2×2 shifted for structures and 3×3 shifted for energies, which are extrapolated from a Gaussian smearing of 0.2 eV. Each energy had a search for lower electronic states. rev-vdW-DF2's also tested for a magnet, and the other methods have spin only where it found one. Wavenumbers are with the slab held still, so by the reduced mass the stretch of a bond to one of its atoms is too low, by up to about half where that atom is much the lighter. Reactants and products are each at their lowest found, and apart, from runs that aren't among those timed here. Atoms count as bonded within 1.22 times the sum of their covalent radii plus 0.1 Å, and hollows of different stacking aren't told apart.", "search": "The learned potential PET-MAD began 18 scans and 40 guesses with the bonds half made, and refined the lowest, which it also tried at 24 other places. Another learned potential climbed from 32 copies of the lowest tops. DFT tried 2 of the lowest paths, and a lower one may exist. Moves between sites and conformers are taken to be faster than the step. One calculator jumped between all these structures, which is the likely cause of any warning on its trajectory's energy.", "known_errors": ["Against 15 barriers of small molecules on Ru, Rh, Ir and NiAl, derived from measurements (three are those of functionals that match molecular beams, one of them RPBE), the mean absolute error was 0.41 eV (46% of the mean size) in rev-vdW-DF2, 0.50 (55%) in r²SCAN+rVV10, 0.35 (39%) in optB88-vdW and 0.16 (18%) in RPBE. On average rev-vdW-DF2 put the 7 from the gas 0.56 eV (77%) too low, the 5 splittings on the surface 0.29 eV (31%) too low and the 3 recombinations 0.28 eV (22%) too high. In rev-vdW-DF2, 29 differences between them of over 0.2 eV (0.87 on average) were 58% off, and 86% had the right sign. So rev-vdW-DF2 missed our pass mark (0.2 eV and 25%, with differences under 50% off and 85% right in sign). RPBE met it. Trends between faces are barely tested. No measured case had a halogen, a precursor or a large ligand, or was on Mo or a silicide.", "A random 162 steps were searched again on PET-MAD alone, about three times as hard and from another seed. In rev-vdW-DF2 its top was over 0.1 eV lower (about 14% of a typical barrier) in 24, and that much higher in 11. Only 10 of the lower ones were converged saddles that lead to the products, and those were at most 0.5 eV lower.", "As a test of the program alone, VASP made r²SCAN+rVV10 single points on the same structures for 1099 steps of smaller fragments without spin. Its barriers differed from our DFT code's by a mean 0.004 eV (0.6% of their mean size), and by at most 0.03."], "outcome": "The top is a saddle that was converged on DFT's forces, with a negative curvature along its mode. DFT relaxations from its two sides gave the structures before and after it. Those could stop at 0.05 eV/Å, so either may be a shelf and no true minimum.", "top_above_the_reactants_eV": {"rev-vdW-DF2": 1.07, "r²SCAN+rVV10": 1.08, "optB88-vdW": 1.11, "RPBE": 1.13, "range": "0.06 eV, 5% of their mean size (0.04 eV without RPBE)"}, "reaction_energy_eV": {"rev-vdW-DF2": 1.05, "r²SCAN+rVV10": 1.02, "optB88-vdW": 1.1, "RPBE": 1.05, "range": "0.08 eV, 8% of their mean size (0.08 eV without RPBE)", "signs": "agree"}, "rates": {"about": "By transition-state theory, at kT/h over the highest in free energy of the top and the two sides, with no tunnelling, diffusion or count of equivalent paths. Where two fragments meet, a constant is per site, and is to be multiplied by both coverages. The adsorbate's atoms vibrate harmonically on a rigid slab, with imaginary modes and those under 50 cm⁻¹ raised to that, which understates the entropy of what is loosely bound.", "°C": [200, 300, 400], "forward": {"rev-vdW-DF2_zero_point_change_to_the_top_eV": -0.03, "rev-vdW-DF2_prefactor_over_the_top_at_300_°C_per_s": "6.1e+12", "log10_rate_constant_per_s": {"rev-vdW-DF2": [1.7, 3.6, 5.0], "r²SCAN+rVV10": [1.5, 3.5, 4.9], "optB88-vdW": [1.2, 3.3, 4.7], "RPBE": [1.0, 3.1, 4.5], "range": [0.7, 0.5, 0.5], "range_without_RPBE": [0.5, 0.3, 0.3]}}, "backward": {"rev-vdW-DF2_zero_point_change_to_the_top_eV": -0.01, "rev-vdW-DF2_prefactor_over_the_top_at_300_°C_per_s": "5.8e+12", "log10_rate_constant_per_s": {"rev-vdW-DF2": [12.7, 12.7, 12.8], "r²SCAN+rVV10": [12.2, 12.3, 12.4], "optB88-vdW": [12.8, 12.8, 12.8], "RPBE": [12.0, 12.2, 12.3], "range": [0.8, 0.6, 0.5], "range_without_RPBE": [0.6, 0.5, 0.4]}}}, "in_rev-vdW-DF2": {"apart": {"SiFCH3*": "Si to 2 Ir", "SiCH3*": "Si to 3 Ir", "F*": "F to 1 Ir"}, "along_the_path": {"before": {"eV_against_the_top_on_the_structures_mesh": -1.03, "parting_Si5–F6_Å": 1.63, "bonded": "Si to 2 Ir"}, "top": {"eV_against_the_top_on_the_structures_mesh": 0.0, "parting_Si5–F6_Å": 2.45, "bonded": "Si to 3 Ir; F to 1 Ir"}, "after": {"eV_against_the_top_on_the_structures_mesh": -0.1, "parting_Si5–F6_Å": 3.18, "bonded": "Si to 3 Ir; F to 1 Ir"}}, "at_the_top": {"bonds_to_the_slab_Å": {"Si5–Ir(s)": [2.31, 2.32, 2.54], "F6–Ir(s)": [2.06]}, "own_bonds_Å": {"C1–H2": 1.1, "C1–H3": 1.1, "C1–H4": 1.1, "C1–Si5": 1.86}, "bader_charge_e": 0.69, "bader_charges_e": {"C1": -0.74, "H2": 0.07, "H3": 0.05, "H4": 0.05, "Si5": 1.91, "F6": -0.64}, "work_function_eV": {"clean": 5.75, "with_it": 5.29}, "d_band_centre_of_the_bonded_atoms_when_clean_eV": -2.13, "largest_move_of_a_slab_atom_Å": 0.11, "wavenumbers_cm-1": "181i 41 98 103 136 161 267 315 401 736 743 743 1209 1385 1389 2955 3036 3050", "structure_Å": "C1 0.00 0.00 3.61; H2 0.86 0.47 4.10; H3 -0.06 -1.06 3.89; H4 -0.93 0.51 3.90; Si5 0.21 0.13 1.76; F6 2.31 1.35 2.09; Ir(s) -1.45 -0.82 0.09; Ir(s) 1.36 -0.89 0.03; Ir(s) -0.11 1.63 0.03; Ir(s) 2.66 1.55 0.07"}}, "run_times": ["a search for a fragment's poses with the learned potential PET-MAD (102 atoms): 728 s on 16 vCPUs (AMD EPYC).", "a search for a step's saddles with the learned potential PET-MAD (102 atoms): 945 s on 16 vCPUs (Intel Xeon).", "rev-vdW-DF2 search for a saddle and its ends in our DFT code, with the learned potential PET-MAD choosing the steps (102 atoms): 1,274 s on 16 vCPUs (AMD EPYC).", "rev-vdW-DF2 relaxation of a slab in our DFT code (96 atoms): 58 s on 16 vCPUs (AMD EPYC).", "rev-vdW-DF2 single point on a slab in our DFT code, with a search for lower electronic states, 3 runs (96 to 102 atoms): 30 to 550 s each on 16 vCPUs (AMD EPYC).", "r²SCAN+rVV10 single point on a slab in our DFT code, with a search for lower electronic states, 2 runs (96 to 102 atoms): 206 to 526 s each on 16 vCPUs (AMD EPYC, Intel Xeon).", "optB88-vdW single point on a slab in our DFT code, with a search for lower electronic states, 2 runs (96 to 102 atoms): 52 to 89 s each on 16 vCPUs (AMD EPYC).", "RPBE single point on a slab in our DFT code, with a search for lower electronic states, 2 runs (96 to 102 atoms): 39 to 96 s each on 16 vCPUs (AMD EPYC).", "searches for saddles and their ends with a learned potential, and not DFT (102 atoms): 12 s on one shared H100.", "rev-vdW-DF2 force constants of an adsorbate by finite differences in our DFT code (102 atoms): 891 s on 16 vCPUs (AMD EPYC)."]}